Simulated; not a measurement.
{"formula": "Mn2CuGa4", "space_group": "I4/mmm", "property": "relaxed structure and formation energy", "method": {"name": "r²SCAN", "program": "dft", "known_error": "On magnetic metals in our tests, it missed measured formation enthalpies by 0.08 eV per atom and volumes by 2% on average. Its competing phases and elements may have used any of our builds. Put on one zero, their energies agreed within 0.13 meV per atom in nine of ten, but about one magnetic run in fifty ended in another state."}, "notes": ["A learned potential took the relaxation's first steps, and DFT finished it. No distortion of lower symmetry was looked for, except any that an order of spins or orbitals brings, so the crystal may be unstable against one.", "The hull is built from a list of measured and predicted phases of these elements, in the same method. Most of those were relaxed by a learned potential and then loosely by DFT, which in a few left the potential's cell as it was.", "In our tests the cohesive energies of 22 transition metals missed by 0.4 eV per atom on average, and a compound carries its elements' errors in proportion.", "The states at the Fermi level are averaged over about 0.1 eV.", "The formation energy is relative to antiferromagnetic δ-Mn (lower in r²SCAN than its usual form), fcc Cu and α-Ga.", "Our list of phases has no other structure of this formula, so none was compared.", "r²SCAN can give a metal moments that are too large, or that the real one lacks, and can choose the wrong order."], "caution": "Some of these results are doubtful; see the notes after them.", "structure": {"cell": {"a": 6.068, "c": 5.704}, "sites": [["Mn", "4c", 0, 0.5, 0], ["Cu", "2a", 0, 0, 0], ["Ga", "8f", 0.25, 0.25, 0.25]], "relaxed_in": "r²SCAN", "before_relaxation": {"source": "a calculated one from the Alexandria database", "space_group": "I4/mmm", "cell": {"a": 6.123, "c": 5.502}, "sites": [["Mn", "4c", 0, 0.5, 0], ["Cu", "2a", 0, 0, 0], ["Ga", "8f", 0.25, 0.25, 0.25]]}}, "values": {"formation_energy_eV_per_atom": -0.1, "energy_above_hull_meV_per_atom": 79, "cohesive_energy_eV_per_atom": 3.2, "band_gap_eV": 0.0, "states_at_fermi_level_per_eV_per_atom": 0.32, "unenhanced_sommerfeld_coefficient_mJ_per_K2_per_mol_of_atoms": 0.76, "density_g_per_cm3": 7.15, "volume_Å3_per_atom": 15.0, "magnetic_order": "ferromagnetic", "kind_of_order_is_decided_in_this_method": false, "net_moment_μB_per_formula_unit": 6.03, "dimensions_of_bonding": 3, "is_polar": false, "nearest_neighbours_Å": {"Cu–Ga": 2.58, "Mn–Ga": 2.58}, "neighbours": {"Mn": "8 Ga at 2.58 Å and 2 Mn at 2.85 Å", "Cu": "8 Ga at 2.58 Å [cube]", "Ga": "2 Cu at 2.58 Å, 4 Mn at 2.58 Å and 6 Ga (2 at 2.85 and 4 at 3.03 Å)"}, "shortest_distances_of_other_pairs_Å": {"Mn–Cu": 3.03}, "lowest_mixture_of_other_formulas": [{"formula": "MnGa", "space_group": "P4/mmm", "share_of_atoms": 0.476, "formation_energy_eV_per_atom": -0.236, "structure_is_from": "the Materials Project"}, {"formula": "CuGa", "space_group": "C2/m", "share_of_atoms": 0.286, "formation_energy_eV_per_atom": -0.116, "structure_is_from": "our own calculations"}, {"formula": "MnGa4", "space_group": "Im-3m", "share_of_atoms": 0.238, "formation_energy_eV_per_atom": -0.14, "structure_is_from": "the Materials Project"}], "energy_above_that_mixture_meV_per_atom": 79}, "notes_on_the_results": {"notes": ["The magnetic order is undecided, since the lowest states are too close to rank with confidence."]}, "run_times": {"relaxation_and_ground_state": ["The learned potential PET-OMat, first guess at the structure, which DFT may not use (7 atoms): 7 s on 4 vCPUs (Intel Xeon).", "r²SCAN single point, 12 runs (spin-polarised): from 7 s (7 atoms, 5×5×5 k-mesh) to 21 s (7 atoms, 768 k-points) on 4 vCPUs, summing to 2.5 min.", "r²SCAN single point, 7 runs (spin-polarised): from 10 s (14 atoms, 432 k-points) to 28 s (28 atoms, 72 k-points, light settings) on 16 vCPUs, summing to 2.0 min.", "r²SCAN relaxation, 10 runs (spin-polarised): from 10 s (7 atoms, 360 k-points, 6 steps) to 57 s (14 atoms, 192 k-points, 11 steps) on 16 vCPUs, summing to 4.1 min.", "r²SCAN single point with band energies (7 atoms, 768 k-points, bands at 197 k-points, spin-polarised): 13 s on 16 vCPUs (AMD EPYC).", "Together these used 1.9 vCPU-hours."]}}